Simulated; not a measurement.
{"material": "amorphous Zr₇₁Ti₁₄Al₉Hf₆ oxide", "nominal_atomic_percent": {"Al": 3.05, "Hf": 2.03, "O": 66.16, "Ti": 4.74, "Zr": 24.03}, "how_its_cells_were_made": "The learned potential PET-MAD-S 1.6 cooled 6 melts of about 100 atoms (starting temperature 3500 to 3900 K) at 78 to 250 K/ps, with its pressure corrected to DFT's, to 45% of their starting temperature, and then to 300 K in a few ps. VASP, in r²SCAN+rVV10 without spin, then relaxed each glass's atoms and volume at 0 K. Springs kept the hot anions from pairing. So fast a quench leaves more disorder than a real glass has, and the composition may really crystallise or unmix.", "cell": "Number 3 of 6. One cell's values scatter about the glass's.", "atoms_in_the_cell": {"Al": 4, "Hf": 2, "O": 68, "Ti": 5, "Zr": 24}, "structure": {"method": "A learned potential's quench, last relaxed in r²SCAN+rVV10 by our DFT code.", "cubic_cell_side_angstrom": 10.643, "positions_angstrom": {"Al": [[3.19, 10.55, 3.1], [0.01, 5.99, 7.36], [2.1, 4.88, 2.21], [9.83, 8.91, 7.37]], "Hf": [[0.49, 2.36, 1.42], [9.08, 9.63, 4.74]], "O": [[9.85, 2.81, 10.47], [10.05, 7.32, 8.31], [9.32, 2.3, 7.66], [5.9, 9.43, 8.91], [9.1, 2.36, 2.23], [5.61, 7.04, 1.95], [3.15, 8.48, 6.77], [2.52, 4.6, 4.8], [4.3, 6.1, 9.18], [9.26, 5.23, 3.79], [8.13, 9.05, 8.04], [1.55, 9.37, 0.44], [6.87, 1.88, 6.51], [7.03, 9.4, 4.66], [0.86, 3.61, 2.96], [4.1, 5.41, 6.48], [5.96, 6.88, 4.79], [8.14, 7.32, 3.21], [8.24, 4.51, 8.92], [5.4, 10.32, 6.38], [5.61, 1.32, 8.92], [6.35, 4.38, 2.63], [1.66, 4.0, 0.64], [1.35, 1.57, 10.14], [2.85, 6.26, 1.12], [1.05, 6.13, 3.14], [3.76, 4.3, 2.63], [10.5, 8.4, 3.73], [0.69, 4.96, 8.64], [1.69, 0.82, 2.16], [8.53, 5.32, 1.12], [10.16, 0.48, 0.77], [2.96, 10.0, 4.88], [0.69, 9.15, 6.3], [5.33, 4.04, 0.19], [9.03, 7.94, 5.92], [3.81, 10.28, 1.36], [9.46, 5.1, 6.41], [6.82, 9.76, 1.02], [4.14, 1.38, 3.4], [1.0, 3.05, 6.02], [4.44, 8.46, 10.63], [10.48, 9.73, 8.89], [9.88, 8.38, 1.14], [8.67, 10.13, 2.76], [7.18, 6.16, 7.28], [4.69, 3.37, 5.23], [6.57, 1.99, 3.62], [2.06, 7.32, 9.23], [2.14, 8.94, 2.86], [0.83, 0.96, 7.41], [9.23, 2.87, 5.11], [8.16, 0.65, 9.61], [7.11, 4.47, 5.26], [3.46, 1.53, 6.45], [3.49, 7.13, 4.29], [10.54, 0.5, 4.49], [4.82, 9.18, 3.31], [5.88, 3.85, 8.05], [9.02, 0.01, 6.52], [5.37, 7.62, 7.39], [0.97, 6.35, 5.93], [0.22, 6.22, 0.34], [7.03, 6.93, 10.03], [3.25, 3.67, 8.65], [6.36, 1.63, 0.93], [3.1, 10.24, 8.97], [3.94, 1.75, 0.15]], "Ti": [[4.8, 2.92, 9.43], [7.0, 7.76, 8.46], [2.49, 0.32, 0.0], [10.28, 1.58, 5.99], [5.35, 5.59, 7.71]], "Zr": [[10.17, 1.13, 9.13], [6.78, 8.72, 2.77], [8.19, 0.76, 1.15], [7.96, 6.36, 5.19], [2.38, 5.34, 9.86], [0.3, 9.82, 2.21], [5.3, 1.45, 5.23], [8.01, 3.42, 3.58], [3.89, 8.18, 8.73], [1.65, 7.96, 4.82], [0.42, 4.57, 4.76], [2.98, 3.49, 6.45], [7.92, 3.71, 7.08], [9.71, 4.7, 10.08], [5.08, 2.71, 2.12], [0.33, 8.11, 10.04], [6.5, 5.6, 0.86], [3.7, 8.0, 1.76], [5.35, 10.59, 10.55], [9.88, 6.62, 2.26], [4.53, 5.26, 4.36], [2.38, 10.45, 6.85], [7.06, 0.25, 7.79], [4.85, 8.57, 5.38]]}}, "density": {"method": "The volume that VASP's r²SCAN+rVV10 gave after the learned potential's quench.", "known_error": "It was 4% from the measured density (root mean square) in 45 oxide glasses and dense films.", "g_per_cm3": 5.48}, "thermal_conductivity": {"method": "Calculated by the harmonic theory of Allen and Feldman, in r²SCAN+rVV10 without spin, by our plane-wave PAW DFT code. That relaxed the cell's atoms again at its volume, to 0.003 eV/Å, and found its force constants by perturbation theory, at 500 eV and Γ. They were interpolated to 4×4×4 wavevectors, with the long-ranged forces of the Born charges. A mode's diffusivity sums its couplings to the others by the heat flux, and we gave that sum's delta function a Gaussian's standard deviation of 1.2 meV, which is four spacings of the lower half of the modes. The modes have Bose–Einstein statistics, and the structure is frozen at every temperature. Anharmonicity, the long free paths of sound waves, any electrons' heat and a film's interfaces are left out.", "known_error": "It usually reads low, and it failed its check on films. For about 55 bulk oxide glasses at room temperature, it gave a median 0.8 of the measured value, and 0.65 to 1.1 for eight in ten. About a quarter of those were measured as diffusivities, which we multiplied by our own heat capacities. For 19 oxide and nitride films the median was 0.8 too, but that range was 0.5 to 1.6, and it predicted the changes between one laboratory's films no better than assuming none. In–Zn and In–Ga–Zn oxides read 0.45 to 0.75, and no oxide of Hf or Zr could be checked. Other temperatures are nearly unchecked, and the cold values can be much lower still, as Si₃N₄'s was at 100 K.", "at_300_k_w_per_m_k": 1.08, "along_x_y_and_z_at_300_k_w_per_m_k": [1.08, 1.12, 1.04], "by_temperature_w_per_m_k": {"100 K": 0.472, "150 K": 0.702, "200 K": 0.873, "250 K": 0.995, "300 K": 1.08, "400 K": 1.19, "500 K": 1.25, "600 K": 1.29}}, "dielectric_response": {"method": "Perturbation theory in r²SCAN+rVV10 by our DFT code, on a shifted 2×2×2 mesh, with the ions' part from the harmonic modes at Γ. One soft mode can dominate that part in a cell.", "known_error": "These weren't themselves checked against measurements. In 356 oxide cells both constants were a median 2% above those of a method in VASP, whose static constant erred by about 25% against measured oxides. That one was 1.6 to 1.8 times too high for five of nine films with much La or Zr, and only 0.4 to 0.6 of the four highest measured constants, those of Nb₂O₅, SrTa₂O₆, LaLuO₃ and a bismuth borate.", "electronic_dielectric_constant": 4.79, "static_dielectric_constant": 22.4, "mean_born_charges_e": {"Al": 3.24, "Hf": 4.97, "O": -2.54, "Ti": 4.83, "Zr": 5.23}}, "notes_on_the_results": {"remarks": ["1 of the 6 melts showed Bragg peaks at first, and ended amorphous only when cooled again, faster."]}, "run_times": ["r²SCAN+rVV10 relaxation, perturbation theory with a field and Allen–Feldman sums in our DFT code (103 atoms): 556 s on 16 vCPUs (AMD EPYC)."]}